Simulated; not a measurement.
{"formula": "Pb2CdO2IBr", "space_group": "Cm", "property": "effective masses", "method": {"name": "r²SCAN+rVV10 without spin–orbit coupling or phonons, as the bare bands' conductivity masses, averaged over each edge's carriers at 300 K", "program": "The DFT code and BoltzTraP2 26.3.1", "known_error": "Without spin–orbit coupling, masses in compounds of Tl, Pb, Bi, Po or At can be far off, and in our tests on two lead chalcogenides were about four times the measured ones or more."}, "notes": ["The layers lie in the ab plane.", "A carrier's mass is the harmonic mean over directions.", "The distance to the next band is the least at one k-point, among the states within 0.1 eV of the edge.", "Spin–orbit coupling on its heavy atoms can change the masses markedly.", "Coordinates of k are in the reciprocal axes of the conventional cell.", "The remaining notes are on the crystal's structure and ground state.", "The gap of an oxide of Zn, Cd, In or tetravalent Sn in r²SCAN+rVV10 is often half the real one.", "With spin–orbit coupling a gap in r²SCAN+rVV10 is usually too narrow, so it needn't be nearer the real one than the gap without."], "values": {"electron_mass_mₑ": 0.48, "electron_masses_by_direction_mₑ": {"at 6° from a": 0.31, "along b": 0.38, "at 6° from the normal to the ab plane": 2.2}, "electron_mass_within_layers_mₑ": 0.35, "electron_density_of_states_mass_mₑ": 0.81, "effective_density_of_conduction_states_at_300_K_per_cm3": 1.8e+19, "conduction_bottom_at": "zone-boundary point k = (1, 0, −0.5)", "distance_to_the_next_conduction_band_eV": 0.61, "hole_mass_mₑ": 1.3, "hole_masses_by_direction_mₑ": {"at 9° from the normal to the bc plane": 0.74, "at 9° from c": 1.8, "along b": 2.1}, "hole_mass_within_layers_mₑ": 1.2, "hole_density_of_states_mass_mₑ": 1.4, "effective_density_of_valence_states_at_300_K_per_cm3": 4.1e+19, "valence_top_at": "zone-boundary point k = (1, 0, 0)", "distance_to_the_next_valence_band_eV": 0.28}, "structure": {"cell": {"a": 12.45, "b": 3.955, "c": 8.195, "beta": 122.82}, "sites": [["Pb", "2a", 0, 0, 0], ["Pb", "2a", 0.3805, 0, 0.561], ["Cd", "2a", 0.1874, 0, 0.7695], ["O", "2a", -0.0027, 0, 0.716], ["O", "2a", 0.3822, 0, 0.8409], ["I", "2a", 0.765, 0, 0.1035], ["Br", "2a", 0.6232, 0, 0.4781]], "relaxed_in": "r²SCAN+rVV10", "starting_structure": "a calculated one from the Open Quantum Materials Database"}, "ground_state": {"method": "r²SCAN+rVV10", "program": "dft", "energy_above_hull_meV_per_atom": 5, "magnetic_order": "none"}, "run_times": {"this_property": ["r²SCAN+rVV10 single point with band energies, 2 runs (7 atoms, 60 k-points): 9 s (bands at 1 k-point) and 35 s (bands at 88 k-points) on 4 vCPUs (Intel Xeon).", "r²SCAN+rVV10 single point with band energies, 4 runs (7 atoms, 60 k-points): from 11 s (bands at 274 k-points) to 23 s (bands at 320 k-points) on 16 vCPUs (Intel Xeon), summing to 70 s.", "BoltzTraP2, band interpolation and Boltzmann transport (7 atoms, 3 bands, 586 irreducible k-points): 5 s on 4 vCPUs (Intel Xeon).", "Together these used 22 vCPU-minutes."]}}